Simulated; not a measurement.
{"formula": "Fr2NaGdF6", "space_group": "Fm-3m", "property": "refractive index and optical absorption", "method": {"name": "r²SCAN by independent particles, moved to HSE06's gap, without excitons, local fields, phonons or spin–orbit coupling", "program": "dft", "known_error": "We have no test on magnets, and in our tests on 54 other crystals with direct gaps over 1.2 eV, it missed the refractive index measured below the gap by 3% on average."}, "notes": ["In a magnet one shift for all transitions is crude, and those within an ion's own shell, which colour many such crystals, are missing. r²SCAN misplaces the f levels of Gd, so the transitions from or to them are unreliable.", "Spin–orbit coupling, which is left out, narrows the band gap by an estimated 0.25 eV, and may move the onsets by as much.", "The onsets rest on HSE06's gap, which is too narrow in such halides, and leave out excitons, which lower a real edge and so take back part of that error. In our tests on five, that gap lay from 1.5 eV under the measured edge of absorption to 0.3 above it.", "The remaining notes are on the crystal's structure and ground state.", "Nearly all the compounds of Fr from which the hull is built are copies of like elements' compounds, so a missing competing phase is likelier than usual.", "The gap of a halide in r²SCAN is typically 25 to 35% too narrow, by our tests.", "With spin–orbit coupling a gap in r²SCAN is usually too narrow, so it needn't be nearer the real one than the gap without.", "r²SCAN can choose the wrong magnetic order, or give one to a crystal that really has none."], "caution": "The crystal's structure or ground state is in some doubt; see the notes after the results.", "structure": {"cell": {"a": 9.194}, "sites": [["Fr", "8c", 0.25, 0.25, 0.25], ["Na", "4a", 0, 0, 0], ["Gd", "4b", 0.5, 0.5, 0.5], ["F", "24e", 0.2578, 0, 0]], "relaxed_in": "r²SCAN", "starting_structure": "a guess, made by putting other elements into another crystal's structure, with its cell estimated from like compounds, by learned potentials and a fit to DFT's volumes"}, "values": {"refractive_index_at_long_wavelengths": 1.54, "electronic_permittivity": 2.38, "refractive_index_at_589_nm": 1.55, "abbe_number": 86, "onset_of_direct_absorption_at_1_per_μm_eV": 8.47, "onset_above_band_gap_eV": 0.17, "onset_of_direct_absorption_at_10_per_μm_eV": 9.49, "direct_absorption_at_589_nm_per_μm": 0, "efficiency_of_an_ideal_solar_cell_0.5_μm_thick_by_direct_absorption_percent": 0.0}, "ground_state": {"method": "r²SCAN", "program": "dft", "energy_above_hull_meV_per_atom": 0, "magnetic_order": "ferromagnetic", "kind_of_order_is_decided_in_this_method": false}, "notes_on_the_results": {"notes": ["Every transition is moved up by 1.57 eV, which makes the least direct gap 8.31 eV, as in HSE06. That is also its band gap.", "The transition across r²SCAN's least direct gap, at Γ, is allowed: its Kane energy 2|p|²/m is 2.80 eV, as a mean over polarisations. That is summed over the 3 transitions within about 0.03 eV of the lowest.", "Up to 15 eV, the mean ε₂, smoothed by 0.1 eV, has peaks of 2.3 at 10.0 eV, 3.2 at 11.7 eV and 4.3 at 14.8 eV.", "The remaining notes are on the crystal's structure and ground state.", "The magnetic order is undecided, since the lowest states are too close to rank with confidence."]}, "run_times": {"this_property": ["HSE06 single point with band energies (10 atoms, 3×3×3 k-mesh, bands at 6 k-points, spin-polarised): 29 s on 16 vCPUs (Intel Xeon).", "r²SCAN single point with independent-particle optics, 2 runs (10 atoms, 6×6×6 k-mesh, spin-polarised): 28 s (1 k-point for the optics, 40 empty bands) and 2.3 min (56 empty bands, k·p interpolation between the k-points) on 4 vCPUs (AMD EPYC).", "Together these used 19 vCPU-minutes."]}}